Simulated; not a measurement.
{"formula": "Sr3CaSn4O12", "space_group": "Pm", "property": "piezoelectric response", "method": {"name": "r²SCAN, from the Berry phases and stresses of strained cells, the Born charges and the vibrations at Γ, at 0 K", "program": "dft", "known_error": "In our tests of r²SCAN on three crystals like wurtzite, d₃₃ was 2 to 20% from the measured one, and a soft crystal's coefficients, or those whose electrons' and atoms' parts largely cancel, can be much further off."}, "notes": ["The coefficients are the independent ones of one domain, in Voigt's notation, with x along a and y in the plane of a and b. e is for a held strain, and d for a free crystal. Both change sign in the inverted crystal.", "The values leave out spin–orbit coupling.", "The remaining notes are on the crystal's structure and ground state.", "The gap in r²SCAN is typically 20 to 30% too narrow, by our tests."], "values": {"largest_longitudinal_e_C_per_m2": 0.17, "largest_longitudinal_d_pC_per_N": 1.1, "largest_shear_d_pC_per_N": 2.0, "size_of_hydrostatic_d_pC_per_N": 0.1, "largest_longitudinal_g_mV_m_per_N": 8.2, "largest_thickness_coupling_k2_percent": 0.1, "largest_shear_thickness_coupling_k2_percent": 0.2, "largest_clamped_film_e31f_C_per_m2": 0.23, "largest_harvesting_figure_GPa": 0.39, "e_C_per_m2": {"e11": -0.15, "e12": 0.16, "e13": -0.03, "e15": -0.09, "e24": -0.14, "e26": -0.11, "e31": 0.05, "e32": -0.07, "e33": 0.06, "e35": -0.02}, "d_pC_per_N": {"d11": -0.9, "d12": 1.0, "d13": -0.1, "d15": -1.1, "d24": -1.5, "d26": -1.3, "d31": 0.2, "d32": -0.4, "d33": 0.3, "d35": -0.2}, "elastic_constants_GPa": {"C11": 268, "C12": 112, "C13": 113, "C22": 277, "C23": 101, "C33": 270, "C44": 96.4, "C55": 85.4, "C66": 86.5, "C15": 2.0, "C25": 2.2, "C35": 2.4, "C46": -1.0}}, "structure": {"cell": {"a": 5.672, "b": 8.047, "c": 5.721, "beta": 89.93}, "sites": [["Sr", "1a", 0, 0, 0], ["Sr", "1a", 0.4836, 0, 0.4932], ["Sr", "1b", 0.4975, 0.5, 0.5594], ["Ca", "1b", 0.9841, 0.5, 0.0738], ["Sn", "2c", 0.4922, 0.2523, 0.0279], ["Sn", "2c", 0.993, 0.2517, 0.5307], ["O", "1a", 0.5627, 0, 0.0372], ["O", "1a", 0.9206, 0, 0.5507], ["O", "1b", 0.0632, 0.5, 0.4916], ["O", "1b", 0.4007, 0.5, 0.0158], ["O", "2c", 0.2069, 0.2113, 0.244], ["O", "2c", 0.2836, 0.2151, 0.7393], ["O", "2c", 0.708, 0.288, 0.3127], ["O", "2c", 0.787, 0.299, 0.8224]], "relaxed_in": "r²SCAN", "starting_structure": "a calculated one from the Materials Project"}, "ground_state": {"method": "r²SCAN", "program": "dft", "energy_above_hull_meV_per_atom": 8, "magnetic_order": "none"}, "notes_on_the_results": {"notes": ["The longitudinal e is largest in size along (x, y, z) = (0.96, 0.00, 0.28), at −0.17 C/m². Of that, −0.02 comes from the electrons with the atoms held, and −0.15 from the atoms' shifts, to which the vibration at 107 cm⁻¹ (86% Sr, by kinetic energy) gives −0.19.", "A plate's most nearly longitudinal thickness vibration has a coupling k² of up to 0.1%, with the plate's normal along (x, y, z) = (0.96, 0.00, 0.27). Along it, the static permittivity with the cell held is 14.6, and the stiffness against stretching is 272 GPa. A shear thickness vibration's k² is up to 0.2%, with the normal along (x, y, z) = (−0.72, 0.57, 0.39). Its motion is along (x, y, z) = (0.71, 0.62, 0.34), with an e of 0.14 C/m² in size and a stiffness at zero field of 81.7 GPa. The static permittivity along that normal is 16.2.", "In a film that its substrate holds in the plane, the transverse coefficient e₃₁,f, which is the charge on its faces for a stretch in the plane, is up to 0.23 C/m² in size, with the film's normal along (x, y, z) = (−0.99, 0.00, 0.10). With that normal, e₃₁,f is −0.23 C/m² for a stretch along (x, y, z) = (0.00, 1.00, 0.00), against 0.00 for one across that. Of the −0.23, −0.02 comes from the electrons with the atoms held, and −0.21 from the atoms' shifts, to which the vibration at 164 cm⁻¹ (53% Sr, 21% Sn and 17% O, by kinetic energy) gives −0.13. The harvesting figure e₃₁,f²/ε is up to 0.39 GPa, with the normal along (x, y, z) = (−1.00, 0.00, 0.07), where the film's relative permittivity is 14.9.", "In size, the largest longitudinal d is 1.1 pC/N, along (x, y, z) = (0.96, 0.00, 0.27). The largest voltage coefficient g of a plate with electrodes on its faces, which is d over the free crystal's permittivity, both along its normal, is 8.2 mV m/N, along (x, y, z) = (0.96, 0.00, 0.28). The largest shear coefficient of any cut is 2.0 pC/N in size, with the field along (x, y, z) = (−0.48, 0.88, 0.09), and the shear in a plane that contains the field. The hydrostatic coefficient, which is the polarisation that an equal pressure on all sides gives, is 0.1 pC/N in size."]}, "run_times": {"this_property": ["r²SCAN DFPT Γ-point phonons, permittivity and Born charges with their ground state (20 atoms, 60 k-points, further k-points of its own for the field's response): 89 s on 16 vCPUs (AMD EPYC).", "r²SCAN single point with Berry-phase polarisation, 5 runs (20 atoms, 75 k-points): 20 to 36 s each on 4 vCPUs, summing to 2.3 min.", "r²SCAN single point with Berry-phase polarisation, 4 runs (20 atoms, 75 k-points): 10 to 24 s each on 16 vCPUs, summing to 68 s.", "Together these used 51 vCPU-minutes."]}}